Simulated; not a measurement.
{"formula": "BaAg2SiSe4", "space_group": "I-42m", "property": "spin–orbit splittings at the band edges", "method": {"name": "r²SCAN with spin–orbit coupling", "program": "dft", "known_error": "In our tests on 11 semiconductors with no atom heavier than tellurium, r²SCAN's split-off energies were typically 5% under the measured ones (in Carrier and Wei, arXiv:cond-mat/0403409), while its gaps are usually too narrow, and its spin splittings have had only one test against measurement (Sakano et al., arXiv:1205.3005)."}, "notes": ["The bands, and so the gap, were made self-consistent with spin–orbit coupling, with no atom moved.", "Coordinates of k are in the reciprocal axes of the conventional cell.", "The remaining notes are on the crystal's structure and ground state.", "r²SCAN+rVV10 puts Cu's and Ag's filled d levels too high, so such a compound's gap is typically 0.6 to 1.1 eV too narrow, and can close."], "caution": "Some of these results are doubtful; see the notes after them.", "structure": {"cell": {"a": 7.073, "c": 8.221}, "sites": [["Ag", "4d", 0, 0.5, 0.25], ["Ba", "2a", 0, 0, 0], ["Si", "2b", 0, 0, 0.5], ["Se", "8i", 0.1887, 0.1887, 0.3458]], "relaxed_in": "r²SCAN+rVV10", "starting_structure": "a calculated one from the Open Quantum Materials Database"}, "values": {"r²SCAN_gap_without_the_coupling_eV": 0.71, "r²SCAN_gap_with_the_coupling_eV": 0.71, "valence_top_at": "near k = (0.01, 0.01, 1)", "conduction_bottom_at": "Γ", "valence_spin_splitting_meV": 1, "valence_spin_splitting_coefficient_α_eV_Å": 0.11, "conduction_spin_splitting_meV": 0, "conduction_spin_splitting_coefficient_α_eV_Å": 0.05}, "measured": ["Measured: band gap 1.83 eV (tetragonal)."], "ground_state": {"method": "r²SCAN+rVV10", "program": "dft", "energy_above_hull_meV_per_atom": 0, "magnetic_order": "none"}, "notes_on_the_results": {"notes": ["r²SCAN's gap with the coupling, 0.71 eV, is well under HSE06's with spin–orbit coupling, 1.20, which can make the spin splittings many times too large.", "Without the coupling, neither edge is a threefold level that lies clear of the other bands, so no split-off energy is given.", "Spins at the valence edge: the band's two branches lie 1.4 meV apart. The edge lies 0.007 Å⁻¹ from the zone-boundary point k = (0, 0, 1), where time reversal makes them meet, and under 1 meV higher than the band there. Near that point they part by 2αk, with a linear coefficient α of 0.11 eV Å across [0 0 1] and next to nothing along it. The spins turn the opposite way to k as k goes round the point, in Dresselhaus's pattern. Their component along any one axis makes up at most 50% of their squared length, with each direction of k weighted by its splitting squared.", "Spins at the conduction edge: the band's two branches lie within 1 meV of each other. Near Γ they part by 2αk, with a linear coefficient α of 0.05 eV Å across [0 0 1] and next to nothing along it. The spins turn the opposite way to k as k goes round the point, in Dresselhaus's pattern. Their component along any one axis makes up at most 50% of their squared length, with each direction of k weighted by its splitting squared."]}, "run_times": {"this_property": ["r²SCAN single point, 2 runs (8 atoms): 4 s (75 k-points) and 9 s (192 k-points) on 4 vCPUs (AMD EPYC).", "r²SCAN single point with band energies, 2 runs (8 atoms, 5×5×5 k-mesh): 8 s (bands at 6 k-points) and 19 s (bands at 66 k-points) on 4 vCPUs (AMD EPYC).", "r²SCAN+SOC single point with band energies (8 atoms, 72 k-points, with a search for the band edges): 1.7 min on 16 vCPUs (AMD EPYC).", "Together these used 29 vCPU-minutes."]}}